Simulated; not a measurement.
{"formula": "CaVTeO6", "space_group": "P-31c", "property": "electric field gradients and quadrupole couplings", "method": {"name": "r²SCAN", "program": "dft", "known_error": "In our tests on 74 crystals, none a known magnet or with a U, 83 quadrupole couplings lay typically 10% from the measured ones, but small ones can be far off, and in four salts with nearly degenerate d orbitals Fe's Mössbauer splittings were mostly 1.6 to 3 times too large."}, "notes": ["The gradients are for atoms at rest. Vzz is the tensor's principal value of largest size. A coupling is the size of eQVzz/h, for the isotope's tabulated quadrupole moment Q (Stone, IAEA, INDC(NDS)-0833, 2021).", "Spin–orbit coupling is left out, which can move the gradients at and beside Te. In our tests it moved some heavy elements' by next to nothing, and Bi's in Bi₂Se₃ by over half.", "The remaining notes are on the crystal's structure and ground state.", "r²SCAN can choose the wrong magnetic order, or give one to a crystal that really has none."], "caution": "Some of these results are doubtful; see the notes after them.", "values": {"sites": {"Ca": {"Vzz_1e21_V_per_m2": -1.12, "asymmetry": 0.94, "isotope": "43Ca", "quadrupole_coupling_size_MHz": 1.1, "highest_NQR_line_MHz": 0.214}, "V": {"Vzz_1e21_V_per_m2": 7.62, "asymmetry": 0.44, "Vzz_axis": "at 28° to its shortest bond (to O)", "isotope": "51V", "quadrupole_coupling_size_MHz": 9.58, "highest_NQR_line_MHz": 2.01}, "Te": {"Vzz_1e21_V_per_m2": -8.63, "asymmetry": 0.42}, "O": {"Vzz_1e21_V_per_m2": 9.95, "asymmetry": 0.57, "isotope": "17O", "quadrupole_coupling_size_MHz": 6.16, "highest_NQR_line_MHz": 1.75}}}, "structure": {"cell": {"a": 5.126, "c": 10.03}, "sites": [["Ca", "2b", 0, 0, 0], ["V", "2c", "1/3", "2/3", 0.25], ["Te", "2d", "2/3", "1/3", 0.25], ["O", "12i", 0.0008, 0.3758, 0.6437]], "relaxed_in": "r²SCAN", "starting_structure": "a calculated one from the Alexandria database"}, "ground_state": {"method": "r²SCAN", "program": "dft", "energy_above_hull_meV_per_atom": 38, "magnetic_order": "antiferromagnetic"}, "notes_on_the_results": {"notes": ["By Löwdin's projections, V's d orbitals hold 3.15 electrons, and dxy + dx²−y² − (dxz + dyz)/2 − dz² is +0.54, with z along the axis of Vzz. These counts move charge from anions to cations, so they compare only between sites with like neighbours, and to about 0.03 electron. A positive imbalance makes Vzz more positive, but uneven p orbitals, which aren't counted, often outweigh it.", "The gradients are those of the magnetic state, whose order, uneven filling of the orbitals or slight distortion can give a site a gradient or an asymmetry that the structure's symmetry forbids. Where it makes a site's atoms differ, the largest is given. Vzz runs from +7.83 to +9.95 at O. An NQR line leaves out the hyperfine field of that order, which would split it.", "Where the asymmetry is near 1, Vzz's sign and axis say little.", "The remaining notes are on the crystal's structure and ground state.", "In its magnetic order, a distortion strains the crystal by up to 1.7% and shifts atoms by up to 0.05 Å, which is averaged out in the structure that is given.", "Without a U, the gap in r²SCAN of a compound with moments on an open d shell can be several times too narrow."]}, "run_times": {"this_property": ["r²SCAN single point with electric field gradients (36 atoms, 128 k-points, spin-polarised): 48 s on 16 vCPUs (AMD EPYC).", "r²SCAN single point (36 atoms, 128 k-points, spin-polarised): 78 s on 16 vCPUs (AMD EPYC).", "Together these used 34 vCPU-minutes."]}}